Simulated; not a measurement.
{"formula": "Nb4Ni2N", "space_group": "Fd-3m", "property": "dilute substitutional solute", "of": {"solute": "Al"}, "method": {"name": "r²SCAN supercell, relaxed in a fixed cell and corrected for its strain", "program": "dft", "known_error": "In pure non-magnetic metals, plain r²SCAN missed 22 measured heats of solution by 0.13 eV on average and up to 0.5, 32 changes of volume by 0.6 Å³ and up to 3.8, with transition metals' the worst, and 18 bindings with a vacancy by 0.07 eV and up to 0.2, and all three heats at saturation were 0.3 to 0.7 eV too high; no compound was checked."}, "notes": ["One atom of Al took the place of one of Ni or Nb or N in a supercell of 56 atoms that repeats every 8.2 Å, and the atoms were relaxed in the fixed cell. Each of four unlike sites was calculated.", "An element's sites are numbered in the order in which the structure lists them."], "caution": "Some of these results are doubtful; see the notes after them.", "structure": {"origin_choice": 2, "cell": {"a": 11.586}, "sites": [["Nb", "16c", 0, 0, 0], ["Nb", "48f", 0.4423, 0.125, 0.125], ["Ni", "32e", 0.2042, 0.2042, 0.2042], ["N", "16d", 0.5, 0.5, 0.5]], "relaxed_in": "r²SCAN", "starting_structure": "a calculated one from the Materials Cloud three-dimensional crystals database, as copied in the data set Massive Atomic Diversity"}, "values": {"replaces": "Ni", "heat_of_solution_from_its_element_eV": -1.18, "chemical_potential_of_the_replaced_atom_for_that_heat_from_its_element_eV": -0.68, "heat_of_solution_at_saturation_eV": -0.17, "change_of_volume_Å3_per_solute_atom": 3.2}, "ground_state": {"method": "r²SCAN", "program": "dft", "energy_above_hull_meV_per_atom": 0, "magnetic_order": "none"}, "notes_on_the_results": {"notes": ["Its heat of solution on Ni is −1.18 eV, counted from fcc Al (space group Fm-3m), so dissolving it gives off heat. That is for the growth of the host that favours the solute most, with a chemical potential, counted from the element at 0 K, of −0.68 eV for Ni, in equilibrium with elemental Nb and solid Nb₂N from the Materials Project. The heat would be −0.85 eV on Nb1, 0.35 eV on Nb2 and 4.40 eV on N, in the growth that favours each. So those differences needn't be site preferences. The Al prefers the site of Ni to that of Nb1 by 0.79 eV where the host is grown poorest in Ni, the site of Nb1 to that of Ni by 0.13 eV where it is poorest in Nb, and the site of Ni to that of Nb1 by 0.61 eV where it is poorest in N. At saturation the heat on Ni is −0.17 eV, with chemical potentials, counted from the elements at 0 K, of −0.98 eV for Al and −0.65 eV for Ni, in equilibrium with solid Nb₂N from the Materials Project, solid Nb₃NiAl₂N (structure by analogy) and solid Nb₂Al from the Materials Project. That heat depends on how stable solid Nb₃NiAl₂N really is, for which only a predicted structure was used. With little or no cost even then, it may dissolve far beyond the dilute limit, or form a compound that isn't listed.", "With the Al on Ni, relaxing moves the nearest atoms: 6 Nb by 0.07 Å outwards on average; 3 Ni by 0.03 Å inwards. The Al ends 0.11 Å off the site, and as nearest neighbours has 9 Nb at 2.62 to 2.98 Å and 3 Ni at 2.66 Å. By the cell's stress and the host's bulk modulus, each atom of Al would swell the crystal by 3.2 Å³, or 23% of a mean atom's volume. This state has no moments, and no run started with one on the solute.", "On Nb1 the Al would change the volume by −4.1 Å³, and has 6 Ni at 2.42 Å. On Nb2 it would change the volume by −2.9 Å³, and has 2 N at 2.20 Å. On N it would change the volume by +14.3 Å³, ends 0.89 Å off the site, and has 6 Nb at 2.40 to 2.75 Å.", "No site between the atoms was calculated. Each cell was relaxed again after the Al had been pushed 0.3 Å off its place, so that no symmetry could hold it. That lowered the cell's energy by 0.13 eV for the lone Al on N, and the results above are for that form. A lower form may still have been missed. Zero-point motion and the entropy of vibrations are left out."]}, "run_times": {"this_property": ["Choice of a supercell: 2 s on 16 vCPUs (Intel Xeon).", "r²SCAN single point, 13 runs: from 41 s to 3.9 min (both of those: 56 atoms, 25 k-points, spin-polarised) on 16 vCPUs, summing to 32 min.", "r²SCAN relaxation in a fixed cell, 13 runs (56 atoms, 25 k-points): from 22 s (4 steps) to 2.6 min (9 steps) on 16 vCPUs, summing to 15 min.", "Together these used 12 vCPU-hours.", "Its runs, timed or not, include those on the perfect crystal, but not any shared ones behind its elements' energies and its competing phases."]}}